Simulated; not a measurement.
{"formula": "K3Tb2YO6", "space_group": "C2/m", "property": "band gap", "method": {"name": "HSE06, without phonons or spin–orbit coupling", "program": "our DFT code", "known_error": "In our tests on crystals other than halides to which it gave 4 to 6 eV, HSE06 missed 14 measured band gaps by 0.4 eV on average, nearly always too narrow, and 28 edges of absorption by as much, either way."}, "notes": ["Real 4f levels can lie within the gap, and absorb light below it.", "Coordinates of k are in the reciprocal axes of the conventional cell.", "The remaining notes are on the crystal's structure and ground state.", "Tb is calculated as trivalent, with its 4f electrons held in the core, so their moment and levels are left out. Its PAW file is pslibrary's, regenerated with an added f projector that was set by agreement with VASP."], "values": {"band_gap_eV": 5.52, "gap_type": "indirect", "valence_top_at": "Γ", "conduction_bottom_at": "zone-boundary point k = (0, 1, 0)", "least_direct_gap_eV": 5.62, "least_direct_gap_at": "zone-boundary point k = (0.5, 0.5, −0.5)"}, "structure": {"cell": {"a": 6.011, "b": 10.411, "c": 6.515, "beta": 107.91}, "sites": [["K", "2a", 0, 0, 0], ["K", "4g", 0, 0.3334, 0], ["Tb", "4h", 0, 0.1667, 0.5], ["Y", "2d", 0, 0.5, 0.5], ["O", "4i", 0.2304, 0, 0.6869], ["O", "8j", 0.2283, 0.334, 0.6869]], "relaxed_in": "r²SCAN", "starting_structure": "a calculated one from the Alexandria database"}, "ground_state": {"method": "r²SCAN", "program": "our DFT code", "energy_above_hull_meV_per_atom": 0, "band_gap_eV": 4.47, "magnetic_order_without_4f_moments": "none"}, "notes_on_the_results": {"notes": ["The remaining notes are on the crystal's structure and ground state.", "Tb's filled 4f level can really lie above the anions' bands, and narrow the gap greatly. Tb₂O₃'s measured optical gap is 3.8 eV (quoted by Gillen et al., arXiv:1208.0503), while in our test HSE06 gave 5.1 with Tb's 4f shell frozen."]}, "run_times": {"this_property": ["Our DFT code, HSE06 single point with band energies (12 atoms, 3×3×3 k-mesh, bands at 7 k-points): 96 s on 16 vCPUs (Intel Xeon)."]}}